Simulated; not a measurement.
{"formula": "Cu2ZnSiTe4", "space_group": "I-42m", "property": "orbital make-up of the electronic states", "method": {"name": "r²SCAN+rVV10, with Löwdin's projections of the states", "program": "our DFT code", "known_error": "In our tests on 61 crystals, our DFT code and VASP agreed within 0.05 eV on a centre and 1 point on a share nine times in ten, but another choice of orbitals often changes a share by 10 to 60% of itself, and typically moves a centre by 0.1 eV, or by 0.3 for an early metal's d and 0.7 for a metal's p."}, "notes": ["Our DFT code projects the states on free atoms' orbitals, made orthogonal by Löwdin's method, and our own script averages over energy, so counts and shares are approximate.", "A shell's centre is the mean energy of the middle 80% of its filled states, over all its element's atoms, and its marks are the means around their 10% and 90% points. Its count includes its share of the bonds, so a formally empty shell has one too.", "In our tests against measurement (in arXiv:1505.05245 and arXiv:2007.11150), r²SCAN put the d states of Zn and Cd 1.6 to 3.2 eV too high.", "Energies are from the valence-band top, and states are counted down to −12 eV, or −17 for Zn 3d, Si 3p, Te 5s and Te 5p. A shell may have gaps between its marks, so its centre is a mean and needn't be a level. Weight in a distant band can pull a mark far out, and the centre too.", "The shares of the highest filled and the lowest empty state are means over any states that are degenerate with them. Those within 0.3 eV can differ, since a flatter band nearby can outweigh that state.", "These states are calculated without spin–orbit coupling, which would split Te 5p.", "The remaining notes are on the crystal's structure and ground state.", "r²SCAN+rVV10 puts Cu's and Ag's filled d levels too high, so such a compound's gap is typically 0.6 to 1.1 eV too narrow, and can close.", "With spin–orbit coupling a gap in r²SCAN+rVV10 is usually too narrow, so it needn't be nearer the real one than the gap without."], "caution": "Some of these results are doubtful; see the notes after them.", "structure": {"cell": {"a": 5.948, "c": 11.838}, "sites": [["Cu", "4d", 0, 0.5, 0.25], ["Zn", "2a", 0, 0, 0], ["Si", "2b", 0, 0, 0.5], ["Te", "8i", 0.2423, 0.2423, 0.3703]], "relaxed_in": "r²SCAN+rVV10", "starting_structure": "a calculated one from the Materials Project"}, "values": {"filled_shells": {"Cu 3d": {"electrons_per_atom": 9.8, "centre_eV": -2.5, "lower_mark_eV": -3.7, "upper_mark_eV": -1.3}, "Zn 3d": {"electrons_per_atom": 10.0, "centre_eV": -7.65, "lower_mark_eV": -7.8, "upper_mark_eV": -7.5}, "Si 3p": {"electrons_per_atom": 2.5, "centre_eV": null, "lower_mark_eV": null, "upper_mark_eV": -2.1}, "Te 5s": {"electrons_per_atom": 1.8, "centre_eV": -11.97, "lower_mark_eV": -13.1, "upper_mark_eV": -7.3}, "Te 5p": {"electrons_per_atom": 4.6, "centre_eV": -3.52, "lower_mark_eV": -6.1, "upper_mark_eV": -1.0}}, "shares_within_0.3_eV_of_the_valence_band_top_percent": {"Te 5p": 65, "Cu 3d": 29, "Si 3p": 1, "Te 5s": 1, "the rest": 5}, "shares_within_0.3_eV_of_the_conduction_band_bottom_percent": {"Te 5p": 41, "Te 5s": 8, "Cu 3d": 5, "Si 3p": 2, "the rest": 44}, "shares_of_the_highest_filled_state_percent": {"Te 5p": 68, "Cu 3d": 28, "Zn 3d": 1, "the rest": 3}, "shares_of_the_lowest_empty_state_percent": {"Te 5p": 37, "Te 5s": 9, "Cu 3d": 5, "Si 3p": 2, "the rest": 46}}, "ground_state": {"method": "r²SCAN+rVV10", "program": "our DFT code", "energy_above_hull_meV_per_atom": 9, "magnetic_order": "none"}, "notes_on_the_results": {"notes": ["Part of Si 3p lies far down, among the s bands, which pull its lower mark down to −12.1 eV, and can pull its centre too, which comes out at −5.51 eV, so neither is given as a value.", "The rest of the states lies in shells that aren't named, such as most elements' outer s, or in no orbital, as between the atoms. At the conduction-band bottom it is so large that the named shells are a poor description. Most metals' empty p shells aren't projected on, so their neighbours' counts and shares take in part of that weight."]}, "run_times": {"this_property": ["Our DFT code, r²SCAN+rVV10 single point with density of states (8 atoms, 6×6×6 k-mesh, 11×11×11 k-mesh for the density of states): 31 s on 16 vCPUs (AMD EPYC)."]}}